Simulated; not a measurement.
{"formula": "P2Te2O9", "space_group": "Cc", "property": "Bader charges", "method": {"name": "r²SCAN, with Bader's analysis of the density", "program": "our DFT code", "known_error": "In our tests on over 100 crystals, our DFT code's and VASP's mean charges of an element differed by 0.01 e in the median, and by about 0.3 e at most, in perchlorates, where our DFT code's match a calculation with all the electrons."}, "notes": ["Sites are numbered by element in the order of the structure's list, and are given only where an element's atoms differ by 0.05 e or more.", "A Bader charge is not an oxidation state: in a salt it's usually smaller, and in an alloy it also counts how the atoms share the space.", "Our own script averages the atoms' charges, and gives any maximum of the density on a bond between two like atoms of a non-metal or metalloid to those atoms.", "The values leave out spin–orbit coupling.", "The remaining notes are on the crystal's structure and ground state.", "The gap in r²SCAN is typically 20 to 30% too narrow, by our tests.", "With spin–orbit coupling a gap in r²SCAN is usually too narrow, so it needn't be nearer the real one than the gap without."], "values": {"mean_charges_e": {"P": 3.88, "Te": 2.6, "O": -1.44}, "charges_of_unlike_sites_e": {"O1": -1.48, "O2": -1.46, "O3": -1.46, "O4": -1.47, "O5": -1.46, "O6": -1.46, "O7": -1.48, "O8": -1.49, "O9": -1.19}, "mean_basin_volumes_Å3": {"P": 2.8, "Te": 15.5, "O": 15.0}}, "structure": {"cell": {"a": 5.373, "b": 13.675, "c": 9.606, "beta": 103.4}, "sites": [["P", "4a", 0, 0.0971, 0], ["P", "4a", 0.0588, 0.1832, 0.5913], ["Te", "4a", 0.0252, 0.4697, 0.0574], ["Te", "4a", 0.256, 0.2104, 0.2947], ["O", "4a", 0.0051, 0.2039, 0.9519], ["O", "4a", 0.0103, 0.1909, 0.4268], ["O", "4a", 0.0411, 0.2831, 0.6618], ["O", "4a", 0.0736, 0.0934, 0.1651], ["O", "4a", 0.1932, 0.0352, 0.9415], ["O", "4a", 0.2297, 0.4455, 0.4416], ["O", "4a", 0.3296, 0.1407, 0.6469], ["O", "4a", 0.3566, 0.3842, 0.1314], ["O", "4a", 0.4754, 0.1082, 0.3872]], "relaxed_in": "r²SCAN", "starting_structure": "a measured one from the Crystallography Open Database"}, "ground_state": {"method": "r²SCAN", "program": "our DFT code", "energy_above_hull_meV_per_atom": 0, "magnetic_order": "none"}, "run_times": {"this_property": ["Our DFT code, r²SCAN single point with Bader charges (26 atoms, 120 k-points): 20 s on 16 vCPUs (AMD EPYC)."]}}